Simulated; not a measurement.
{"formula": "KTl2TcI8", "space_group": "P2/m", "property": "altermagnetism and spin splitting", "method": {"name": "r²SCAN+rVV10", "program": "dft", "known_error": "Its classing of a given order agreed with a second analysis for all 137 antiferromagnets in our tests, so it is as sure as the calculated order and structure."}, "notes": ["These values belong to the calculated collinear order, which may well not be the real one, and another order would have others.", "The values leave out spin–orbit coupling.", "The remaining notes are on the crystal's structure and ground state.", "Without a U, r²SCAN+rVV10 can turn an insulating oxide or halide with moments into a metal.", "r²SCAN+rVV10 can give a metal moments that are too large, or that the real one lacks, and can choose the wrong order."], "values": {"is_altermagnet": false, "largest_spin_moment_within_a_sphere_μB": 2.04}, "structure": {"cell": {"a": 6.917, "b": 9.625, "c": 7.627, "beta": 110.75}, "sites": [["K", "1a", 0, 0, 0], ["Tl", "2k", 0, 0.2398, 0.5], ["Tc", "1b", 0, 0.5, 0], ["I", "2m", 0.3109, 0, 0.7222], ["I", "2n", 0.2396, 0.5, 0.7842], ["I", "4o", 0.2553, 0.3008, 0.2217]], "relaxed_in": "r²SCAN+rVV10", "starting_structure": "a calculated one from the Alexandria database"}, "ground_state": {"method": "r²SCAN+rVV10", "program": "dft", "energy_above_hull_meV_per_atom": 63, "magnetic_order": "antiferromagnetic"}, "notes_on_the_results": {"notes": ["In the calculated order, spins are opposed in all of the Tc–Tc pairs at 6.92 Å and in all at 7.63 Å. The real crystal's pattern can be another.", "It isn't an altermagnet, since a translation takes one spin's atoms to the other's, which makes the two spins' bands the same at every k-point. None of the orders that were searched is one.", "The remaining notes are on the crystal's structure and ground state.", "The ground state's Fermi level lies about 0.3 eV below a gap of about 0.4 eV, with 2 holes between them for every 24 atoms."]}}